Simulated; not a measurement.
{"formula": "Li6Nb2O7", "space_group": "P-1", "property": "Seebeck coefficient against doping and temperature", "of": {"carriers": "holes"}, "method": {"name": "Boltzmann equation at a constant relaxation time, on HSE06's bands with spin–orbit coupling, as our own script fitted them to its levels and r²SCAN's", "program": "The DFT code and BoltzTraP2 26.3.1", "known_error": "In our tests on 16 doped crystals with gaps under 1 eV in r²SCAN, it missed 66 measured coefficients by 20 μV/K in the median, and nine in ten by under 70."}, "notes": ["BoltzTraP2 interpolated the bands from 673 k-points that symmetry leaves distinct, and misses further points near the edges by about 1 meV.", "Each mass is that of one parabolic band with as many holes and the same conductivity or Seebeck coefficient. Those are of the holes alone, and count the undoped crystal's own among them.", "While one sign of carrier conducts, the coefficient depends on how the relaxation time changes with energy, and not on its length. The second set of values has scattering in proportion to the density of states, which in doped crystals missed measurements by more, nearly always falling short, and sometimes had the wrong sign.", "The highest power factor is sought among the dopings of 10¹⁷ to 10²¹ per cm³ that give the coefficient the carriers' own sign, and leave the Fermi level within 0.5 eV of the gap.", "Doping only moves the Fermi level in the static crystal's bands, which is crude at 10²¹ per cm³. Phonon drag and polarons are left out, and whether the crystal can be so doped or so heated isn't calculated."], "caution": "Some of these results are doubtful; see the notes after them.", "structure": {"cell": {"a": 5.154, "b": 5.253, "c": 5.937, "alpha": 85.35, "beta": 70.21, "gamma": 76.77}, "sites": [["Li", "2i", 0.2507, 0.5789, 0.4518], ["Li", "2i", 0.2565, 0.1155, 0.1548], ["Li", "2i", 0.3135, 0.1348, 0.688], ["Nb", "2i", 0.2732, 0.6286, 0.9397], ["O", "1a", 0, 0, 0], ["O", "2i", 0.0015, 0.4837, 0.2298], ["O", "2i", 0.4698, 0.7561, 0.1458], ["O", "2i", 0.4877, 0.7522, 0.6389]], "relaxed_in": "r²SCAN", "starting_structure": "a calculated one from the Open Quantum Materials Database"}, "values": {"net_doping_per_cm3": [1e+18, 1e+19, 1e+20, 1e+21], "seebeck_coefficient_microvolt_per_K": {"300 K": [664, 466, 269, 90], "600 K": [732, 534, 336, 143], "900 K": [744, 566, 368, 170]}, "seebeck_coefficient_with_scattering_by_density_of_states_microvolt_per_K": {"300 K": [642, 444, 248, 67], "600 K": [716, 518, 321, 138], "900 K": [675, 561, 364, 174]}, "seebeck_coefficient_by_axis_microvolt_per_K": {"best conducting": {"300 K": [664, 466, 269, 91], "600 K": [732, 534, 336, 144], "900 K": [757, 567, 368, 170]}, "second": {"300 K": [664, 466, 268, 80], "600 K": [724, 525, 327, 127], "900 K": [668, 555, 357, 158]}, "third": {"300 K": [630, 432, 239, 76], "600 K": [699, 501, 303, 107], "900 K": [-704, 456, 330, 129]}}, "conductivity_over_relaxation_time_1e18_per_ohm_m_s": {"300 K": [0.026, 0.26, 2.5, 23], "600 K": [0.023, 0.23, 2.3, 22], "900 K": [0.022, 0.21, 2.1, 20]}, "conductivity_over_relaxation_time_by_axis_1e18_per_ohm_m_s": {"best conducting": {"300 K": [0.073, 0.73, 7.2, 66], "600 K": [0.066, 0.66, 6.5, 61], "900 K": [0.061, 0.6, 6.0, 57]}, "second": {"300 K": [0.0042, 0.042, 0.41, 3.6], "600 K": [0.0037, 0.036, 0.36, 3.1], "900 K": [0.0034, 0.032, 0.32, 2.8]}, "third": {"300 K": [0.00013, 0.0013, 0.012, 0.09], "600 K": [9.1e-05, 0.00091, 0.0089, 0.071], "900 K": [0.00038, 0.00074, 0.007, 0.058]}}, "undoped_seebeck_coefficient_microvolt_per_K": {"900 K": 58}, "undoped_seebeck_coefficient_with_scattering_by_density_of_states_microvolt_per_K": {"900 K": -463}, "undoped_seebeck_coefficient_by_axis_microvolt_per_K": {"best conducting": {"900 K": 445}, "second": {"900 K": -789}, "third": {"900 K": -505}}, "undoped_conductivity_over_relaxation_time_1e18_per_ohm_m_s": {"900 K": 0.0045}, "undoped_conductivity_over_relaxation_time_by_axis_1e18_per_ohm_m_s": {"best conducting": {"900 K": 0.0089}, "second": {"900 K": 0.0028}, "third": {"900 K": 0.0019}}, "undoped_carriers_of_each_sign_per_cm3": {"900 K": 1.1e+17}, "fermi_level_below_the_valence_band_top_eV": {"300 K": [-0.14, -0.08, -0.02, 0.08], "600 K": [-0.33, -0.21, -0.09, 0.06], "900 K": [-0.54, -0.36, -0.18, 0.03]}, "conductivity_mass_in_electron_masses": {"300 K": [1.1, 1.1, 1.1, 1.2], "600 K": [1.2, 1.2, 1.2, 1.3], "900 K": [1.3, 1.3, 1.3, 1.4]}, "seebeck_mass_in_electron_masses": {"300 K": [3.8, 3.8, 3.7, 3.2], "600 K": [3.2, 3.2, 3.1, 2.9], "900 K": [2.7, 2.7, 2.7, 2.4]}, "highest_power_factor_over_relaxation_time_1e10_W_per_m_K2_s": {"300 K": 24, "600 K": 46, "900 K": 58}, "doping_at_that_power_factor_per_cm3": {"300 K": 4e+20, "600 K": 7e+20, "900 K": 9e+20}, "seebeck_coefficient_at_that_power_factor_microvolt_per_K": {"300 K": 164, "600 K": 171, "900 K": 183}, "gap_of_these_bands_eV": 1.28}, "ground_state": {"method": "r²SCAN", "program": "dft", "energy_above_hull_meV_per_atom": 66, "magnetic_order": "none"}, "notes_on_the_results": {"notes": ["The bands are r²SCAN's, corrected by a fit to HSE06's own levels at 53 k-points. Near the edges the fit misses a point that is left out of it by about 1 meV, on average.", "The bands have a gap of 1.28 eV, against a gap of 0.43 eV in r²SCAN with spin–orbit coupling.", "Within 0.3 eV of their top, the valence bands have maxima at the zone-boundary point k = (0, 0.5, 0) (one valley). Here k is in the reciprocal axes of the conventional cell. Valleys with a barrier of under 15 meV between them count as one.", "The undoped crystal's own electrons and holes change the coefficient by 10 μV/K or more up to 10¹⁸ per cm³ at 900 K, and the second set's often at heavier doping and lower temperature too. Those values hang on the gap, and on giving electrons and holes the same relaxation time.", "The undoped values hang on the gap, and the coefficient above all on the assumption that electrons and holes have the same relaxation time. At 900 K the two sets disagree even in its sign, so the bands alone don't settle it. At 300 and 600 K the gap is too wide for the sums to give them.", "The values without an axis are for grains of all orientations side by side. In so low a symmetry the axes are the conductivity's principal ones, which are found anew at each doping and temperature. It can conduct under 5% as well along the second and along the third as it does at best, so the coefficient there is of little use, and a few carriers of the other sign can set it.", "The remaining notes are on the crystal's structure and ground state.", "In r²SCAN, a gap as narrow as this crystal's is often half the real one, or less."]}, "run_times": {"this_property": ["r²SCAN+SOC single point with band energies, 8 runs (15 atoms, 140 k-points): from 13 s (bands at 19 k-points) to 28 s (bands at 152 k-points) on 16 vCPUs (AMD EPYC), summing to 2.9 min.", "Gaussian-process model of a hybrid's correction to the bands, 3 runs: 1 to 2 s each on 4 vCPUs (AMD EPYC), summing to 5 s.", "HSE06+SOC single point with band energies, 2 runs (15 atoms, 36 k-points, light settings): 56 s (bands at 15 k-points) and 63 s (bands at 19 k-points) on 16 vCPUs (AMD EPYC).", "BoltzTraP2, band interpolation and Boltzmann transport (15 atoms, 3 bands, 673 irreducible k-points): 12 s on 4 vCPUs (AMD EPYC).", "BoltzTraP2, band interpolation and search for valleys (15 atoms, 3 bands, 673 irreducible k-points): 9 s on 4 vCPUs (AMD EPYC).", "Together these used 79 vCPU-minutes."]}}